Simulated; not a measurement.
{"step": "AlBr2* → AlBr* + Br*", "face": "Mo(111)", "about": "Part of a network of reactions for the thermal atomic layer deposition of Mo on itself. The slab was cut from the crystal at rev-vdW-DF2's lattice (a = 3.149 Å), and is 9.7 Å thick, with its lowest 50% of atoms held. In rev-vdW-DF2 its surface energy is 8% above that of the lowest face that was tried, (110). In rev-vdW-DF2's tests of this slab with Cl, CO and an adatom, a finer k-mesh than the energies' moved an energy of adsorption by up to 0.03 eV (1.5%), a wider cell (where the site was the same) by 0.010 eV (0.6%), and more held layers by 0.06 eV (3.7%), where the percentages are of those energies' mean size.", "method": "Plane-wave PAW DFT in our DFT code. rev-vdW-DF2 made the structures and vibrations, from starts that learned potentials proposed, and r²SCAN+rVV10, optB88-vdW and RPBE are single points on those structures. optB88-vdW is close kin to rev-vdW-DF2, so their agreement shows little, and RPBE has no dispersion, so it binds large fragments too weakly. A star marks what is adsorbed. Each fragment is alone in its cell on a clean face, where a film that grows is crowded and rough. Energies are electronic, with no zero-point energy unless they say so. The slab is Mo84, with its lowest 42 atoms held, in a cell of 1.20 nm² by 25 Å, with a dipole correction. Its k-mesh is 2×2 shifted for structures and 3×3 shifted for energies, which are extrapolated from a Gaussian smearing of 0.2 eV. Each energy had a search for lower electronic states. rev-vdW-DF2's also tested for a magnet, and the other methods have spin only where it found one. Wavenumbers are with the slab held still, so by the reduced mass the stretch of a bond to one of its atoms is too low, by up to about half where that atom is much the lighter. Reactants and products are each at their lowest found, and apart, from runs that aren't among those timed here. Atoms count as bonded within 1.22 times the sum of their covalent radii plus 0.1 Å, and hollows of different stacking aren't told apart.", "search": "The learned potential PET-MAD began 18 scans and 40 guesses with the bonds half made, and refined the lowest, which it also tried at 24 other places. Another learned potential climbed from 32 copies of the lowest tops. DFT tried 3 of the lowest paths, and a lower one may exist. Moves between sites and conformers are taken to be faster than the step. One calculator jumped between all these structures, which is the likely cause of any warning on its trajectory's energy.", "known_errors": ["Against 15 barriers of small molecules on Ru, Rh, Ir and NiAl, derived from measurements (three are those of functionals that match molecular beams, one of them RPBE), the mean absolute error was 0.41 eV (46% of the mean size) in rev-vdW-DF2, 0.50 (55%) in r²SCAN+rVV10, 0.35 (39%) in optB88-vdW and 0.16 (18%) in RPBE. On average rev-vdW-DF2 put the 7 from the gas 0.56 eV (77%) too low, the 5 splittings on the surface 0.29 eV (31%) too low and the 3 recombinations 0.28 eV (22%) too high. In rev-vdW-DF2, 29 differences between them of over 0.2 eV (0.87 on average) were 58% off, and 86% had the right sign. So rev-vdW-DF2 missed our pass mark (0.2 eV and 25%, with differences under 50% off and 85% right in sign). RPBE met it. Trends between faces are barely tested. No measured case had a halogen, a precursor or a large ligand, or was on Mo or a silicide.", "In all 26 whole reactions that were checked against tabulated enthalpies (of metal halides, carbonyls and RuO₄), all four methods put the way from the gaseous precursor to the film too far uphill, by a mean 1.6 to 1.9 eV a molecule (47% to 57% of the mean size). Their spread doesn't show this error, and how it's shared among the steps is unknown.", "A random 162 steps were searched again on PET-MAD alone, about three times as hard and from another seed. In rev-vdW-DF2 its top was over 0.1 eV lower (about 14% of a typical barrier) in 24, and that much higher in 11. Only 10 of the lower ones were converged saddles that lead to the products, and those were at most 0.5 eV lower.", "As a test of the program alone, VASP made r²SCAN+rVV10 single points on the same structures for 1099 steps of smaller fragments without spin. Its barriers differed from our DFT code's by a mean 0.004 eV (0.6% of their mean size), and by at most 0.03."], "outcome": "The top is a saddle that was converged on DFT's forces, with a negative curvature along its mode. DFT relaxations from its two sides gave the structures before and after it. Those could stop at 0.05 eV/Å, so either may be a shelf and no true minimum.", "top_above_the_reactants_eV": {"rev-vdW-DF2": 0.08, "r²SCAN+rVV10": 0.1, "optB88-vdW": 0.05, "RPBE": 0.05, "range": "0.05 eV, of values near zero (0.05 eV without RPBE)"}, "reaction_energy_eV": {"rev-vdW-DF2": -0.46, "r²SCAN+rVV10": -0.54, "optB88-vdW": -0.45, "RPBE": -0.39, "range": "0.15 eV, 33% of their mean size (0.09 eV without RPBE)", "signs": "agree"}, "rates": {"about": "By transition-state theory, at kT/h over the highest in free energy of the top and the two sides, with no tunnelling, diffusion or count of equivalent paths. Where two fragments meet, a constant is per site, and is to be multiplied by both coverages. The adsorbate's atoms vibrate harmonically on a rigid slab, with imaginary modes and those under 50 cm⁻¹ raised to that, which understates the entropy of what is loosely bound.", "°C": [200, 300, 400], "forward": {"rev-vdW-DF2_zero_point_change_to_the_top_eV": 0.0, "rev-vdW-DF2_prefactor_over_the_top_at_300_°C_per_s": "1.6e+12", "log10_rate_constant_per_s": {"rev-vdW-DF2": [11.4, 11.5, 11.6], "r²SCAN+rVV10": [11.2, 11.4, 11.5], "optB88-vdW": [11.7, 11.8, 11.8], "RPBE": [11.7, 11.8, 11.9], "range": [0.5, 0.4, 0.4], "range_without_RPBE": [0.5, 0.4, 0.3]}}, "backward": {"rev-vdW-DF2_zero_point_change_to_the_top_eV": 0.0, "rev-vdW-DF2_prefactor_over_the_top_at_300_°C_per_s": "1.0e+12", "log10_rate_constant_per_s": {"rev-vdW-DF2": [6.2, 7.2, 7.9], "r²SCAN+rVV10": [5.1, 6.3, 7.2], "optB88-vdW": [6.6, 7.5, 8.2], "RPBE": [7.3, 8.1, 8.7], "range": [2.2, 1.8, 1.5], "range_without_RPBE": [1.5, 1.2, 1.0]}}}, "in_rev-vdW-DF2": {"apart": {"AlBr2*": "Al to 7 Mo; Br to 1 Mo (×2)", "AlBr*": "Al to 7 Mo; Br to 1 Mo", "Br*": "Br to 3 Mo"}, "along_the_path": {"before": {"eV_against_the_top_on_the_structures_mesh": -0.08, "parting_Al1–Br2_Å": 2.58, "bonded": "Al to 7 Mo; Br to 1 Mo (×2)"}, "top": {"eV_against_the_top_on_the_structures_mesh": 0.0, "parting_Al1–Br2_Å": 3.61, "bonded": "Al to 7 Mo; Br to 1 Mo (×2)"}, "after": {"eV_against_the_top_on_the_structures_mesh": -0.62, "parting_Al1–Br2_Å": 4.83, "bonded": "Al to 7 Mo; Br to 3 Mo; Br to 1 Mo"}}, "at_the_top": {"bonds_to_the_slab_Å": {"Al1–Mo(s)": [2.62, 2.7, 2.8, 2.85, 2.98, 3.03, 3.13], "Br2–Mo(s)": [2.47], "Br3–Mo(s)": [2.65]}, "own_bonds_Å": {"Al1–Br3": 2.5}, "bader_charge_e": -0.33, "bader_charges_e": {"Al1": 0.85, "Br2": -0.51, "Br3": -0.67}, "work_function_eV": {"clean": 4.27, "with_it": 4.68}, "d_band_centre_of_the_bonded_atoms_when_clean_eV": -0.17, "largest_move_of_a_slab_atom_Å": 0.18, "wavenumbers_cm-1": "22i 28 35 68 132 176 186 214 316", "structure_Å": "Al1 0.00 0.00 1.01; Br2 -0.83 3.15 2.56; Br3 1.90 -0.12 2.63; Mo(s) 0.08 0.07 -1.61; Mo(s) -2.41 0.56 -0.65; Mo(s) 0.91 -2.34 -0.69; Mo(s) 1.72 1.97 -0.69; Mo(s) -0.78 2.55 0.17; Mo(s) 2.67 -0.44 0.12; Mo(s) -1.62 -1.92 0.02"}}, "run_times": ["a search for a fragment's poses with the learned potential PET-MAD (87 atoms): 635 s on 16 vCPUs (Intel Xeon).", "a search for a step's saddles with the learned potential PET-MAD (87 atoms): 725 s on 16 vCPUs (AMD EPYC).", "rev-vdW-DF2 search for a saddle and its ends in our DFT code, with the learned potential PET-MAD choosing the steps, 2 runs (87 atoms): 538 to 1,378 s each on 16 vCPUs (AMD EPYC, Intel Xeon).", "rev-vdW-DF2 relaxation of a slab in our DFT code (84 atoms): 71 s on 16 vCPUs (Intel Xeon).", "rev-vdW-DF2 single point on a slab in our DFT code, with a search for lower electronic states, 3 runs (84 to 87 atoms): 55 to 1,532 s each on 16 vCPUs (AMD EPYC, Intel Xeon).", "r²SCAN+rVV10 single point on a slab in our DFT code, with a search for lower electronic states, 2 runs (84 to 87 atoms): 183 to 470 s each on 16 vCPUs (AMD EPYC, Intel Xeon).", "optB88-vdW single point on a slab in our DFT code, with a search for lower electronic states, 2 runs (84 to 87 atoms): 81 to 108 s each on 16 vCPUs (AMD EPYC, Intel Xeon).", "RPBE single point on a slab in our DFT code, with a search for lower electronic states, 2 runs (84 to 87 atoms): 50 to 168 s each on 16 vCPUs (AMD EPYC, Intel Xeon).", "searches for saddles and their ends with a learned potential, and not DFT (87 atoms): 18 s on one shared H100.", "rev-vdW-DF2 force constants of an adsorbate by finite differences in our DFT code (87 atoms): 311 s on 16 vCPUs (AMD EPYC)."]}